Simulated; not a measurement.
{"formula": "Sr2CaIrO6", "space_group": "P2_1/c", "property": "band gap and magnetic moments under pressure", "method": {"name": "r²SCAN, from cells of slightly less and more volume with the shape and atoms relaxed, at 0 K", "program": "dft", "known_error": "In our tests of r²SCAN on nine mostly stiff crystals without moments, the gap's dE/d ln V was on average 1.0 eV from the measured one and its dE/dP 7 meV per GPa, though a soft crystal's error per GPa can be many times that, and those tests say nothing of a magnet's slopes."}, "notes": ["The slopes leave out spin–orbit coupling, which can change them.", "The remaining notes are on the crystal's structure and ground state.", "The magnetic orders were compared without spin–orbit coupling, which is strong on Ir, and can change which is lowest.", "r²SCAN can choose the wrong magnetic order, or give one to a crystal that really has none."], "caution": "Some of these results are doubtful; see the notes after them.", "structure": {"cell": {"a": 5.751, "b": 5.856, "c": 9.968, "beta": 124.9}, "sites": [["Sr", "4e", 0.2596, 0.0437, 0.7498], ["Ca", "2a", 0, 0, 0], ["Ir", "2d", 0.5, 0, 0.5], ["O", "4e", 0.1931, 0.0231, 0.2717], ["O", "4e", 0.2702, 0.69, 0.0391], ["O", "4e", 0.3585, 0.2312, 0.0445]], "relaxed_in": "r²SCAN", "starting_structure": "a calculated one from the Materials Project"}, "values": {"gap_slope_with_pressure_meV_per_GPa": -8.2, "gap_slope_with_log_volume_eV": 1.02, "least_direct_gap_slope_with_log_volume_eV": 0.88, "log_moment_slope_with_log_volume": 0.12, "hydrostatic_bulk_modulus_GPa": 125}, "ground_state": {"method": "r²SCAN", "program": "dft", "energy_above_hull_meV_per_atom": 0, "band_gap_eV": 0.63, "band_gap_with_spin_orbit_eV": 0.56, "magnetic_order": "antiferromagnetic"}, "notes_on_the_results": {"notes": ["With 2% less and more volume (steps of 0.02 in ln V), and the shape and atoms relaxed, in the same magnetic order, the pressure changes by +2.62 and −2.38 GPa, which is a bulk modulus of 125 GPa. Each 1% of volume changes a by 0.30%, b by 0.37% and c by 0.31%, and the angles too.", "The r²SCAN gap changes by −21 meV when squeezed and by +20 meV when stretched, so dE/d ln V is 1.02 eV and dE/dP is −8.2 meV per GPa.", "The least direct gap changes by −18 meV when squeezed and by +17 meV when stretched, so its dE/d ln V is 0.88 eV and its dE/dP is −7.1 meV per GPa.", "The integral of the spin density's size, which is 0.30 μB per atom, changes by −0.25% when squeezed and by +0.25% when stretched, so d ln m/d ln V is 0.12.", "A slope of under 1 eV in the volume is within the method's error, so even its sign is unsure.", "The remaining notes are on the crystal's structure and ground state.", "Without a U, the gap in r²SCAN of a compound with moments on an open d shell can be several times too narrow."]}, "run_times": {"this_property": ["r²SCAN relaxation in a fixed cell, 7 runs (20 atoms, 150 k-points, spin-polarised): from 32 s (2 steps) to 69 s (4 steps) on 16 vCPUs (AMD EPYC), summing to 5.8 min.", "r²SCAN single point with band energies, 3 runs (20 atoms, 150 k-points, bands at 83 k-points, spin-polarised): 31 to 32 s each on 16 vCPUs (AMD EPYC), summing to 94 s.", "Together these used 2.0 vCPU-hours."]}}